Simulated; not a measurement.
{"formula": "SrGeS2", "space_group": "Pm", "property": "spin–orbit splittings at the band edges", "method": {"name": "r²SCAN with spin–orbit coupling", "program": "dft", "known_error": "In our tests on 11 semiconductors with no atom heavier than tellurium, r²SCAN's split-off energies were typically 5% under the measured ones (in Carrier and Wei, arXiv:cond-mat/0403409), while its gaps are usually too narrow, and its spin splittings have had only one test against measurement (Sakano et al., arXiv:1205.3005)."}, "notes": ["The bands, and so the gap, were made self-consistent with spin–orbit coupling, with no atom moved.", "Coordinates of k are in the reciprocal axes of the conventional cell."], "values": {"r²SCAN_gap_without_the_coupling_eV": 1.09, "r²SCAN_gap_with_the_coupling_eV": 1.08, "valence_top_at": "near k = (0.49, 0.01, −0.47)", "conduction_bottom_at": "near k = (0.48, 0.02, −0.39)", "valence_spin_splitting_meV": 5, "valence_spin_splitting_coefficient_α_eV_Å": 0.16, "conduction_spin_splitting_meV": 28}, "structure": {"cell": {"a": 4.174, "b": 4.06, "c": 5.79, "beta": 106.62}, "sites": [["Sr", "1a", 0, 0, 0], ["Ge", "1b", 0.369, 0.5, 0.4667], ["S", "1a", 0.7091, 0, 0.4406], ["S", "1b", 0.4555, 0.5, 0.873]], "relaxed_in": "r²SCAN", "starting_structure": "a calculated one from the Alexandria database"}, "ground_state": {"method": "r²SCAN", "program": "dft", "energy_above_hull_meV_per_atom": 68, "magnetic_order": "none"}, "notes_on_the_results": {"notes": ["Without the coupling, neither edge is a threefold level that lies clear of the other bands, so no split-off energy is given.", "Spins at the valence edge: the band's two branches lie 5.3 meV apart. The edge lies 0.029 Å⁻¹ from the zone-boundary point k = (0.5, 0, −0.5), where time reversal makes them meet, and 1.3 meV higher than the band there. Near that point they part by 2αk, with a linear coefficient α of 0.16 eV Å roughly along [3 0 −1], 0.11 along [0 1 0], and next to nothing at right angles to both. The edge's offset is partly in a direction with less splitting, and parts the levels only as 0.016 Å⁻¹ would at the largest α. The spins mix Rashba's pattern with Dresselhaus's. Their component along any one axis makes up at most 70% of their squared length, with each direction of k weighted by its splitting squared. Rashba's pattern makes up 53% of the spins' squared length, with the same weights.", "Spins at the conduction edge: the band's two branches lie 28 meV apart. The edge lies 0.122 Å⁻¹ from the zone-boundary point k = (0.5, 0, −0.5), where time reversal makes them meet, and 22 meV lower than the band there. Near that point they part by 2αk, with α of 0.38 eV Å along [0 1 0], 0.13 roughly along [3 0 −2], and next to nothing at right angles to both. But the edge lies in a direction in which they part far less, so it has been moved by something else, and no linear coefficient describes it.", "The remaining notes are on the crystal's structure and ground state.", "At its size, the gap in r²SCAN is typically 20 to 40% too narrow, by our tests, and can be under half the real one."]}, "run_times": {"this_property": ["r²SCAN+SOC single point with band energies (4 atoms, 96 k-points, with a search for the band edges over many further k-points): 15 s on 16 vCPUs (AMD EPYC)."]}}